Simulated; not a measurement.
{"formula": "AuSnSe", "space_group": "Pnma", "property": "relaxed structure and formation energy", "method": {"name": "r²SCAN+rVV10", "program": "dft"}, "notes": ["A learned potential took the relaxation's first steps, and DFT finished it. No distortion of lower symmetry was looked for, except any that an order of spins or orbitals brings, so the crystal may be unstable against one.", "The values with spin–orbit coupling rest on a further run, with no atom moved. All the others leave it out.", "The hull is built from a list of measured and predicted phases of these elements, in the same method. Most of those were relaxed by a learned potential and then loosely by DFT, which in a few left the potential's cell as it was.", "In our tests the cohesive energies of 22 transition metals missed by 0.4 eV per atom on average, and a compound carries its elements' errors in proportion.", "The states at the Fermi level are averaged over about 0.1 eV.", "The formation energy is relative to fcc Au, grey Sn and trigonal Se.", "Our list of phases has no other structure of this formula, so none was compared."], "structure": {"cell": {"a": 7.016, "b": 5.961, "c": 6.92}, "sites": [["Au", "4c", 0.0022, 0.25, 0.0029], ["Sn", "4c", 0.1468, 0.25, 0.6441], ["Se", "4c", 0.368, 0.25, 0.1325]], "relaxed_in": "r²SCAN+rVV10", "before_relaxation": {"source": "a calculated one from the Alexandria database", "space_group": "Pnma", "cell": {"a": 7.146, "b": 6.06, "c": 6.983}, "sites": [["Au", "4c", 0.001, 0.25, 0.0052], ["Sn", "4c", 0.1453, 0.25, 0.6438], ["Se", "4c", 0.3638, 0.25, 0.1313]]}}, "values": {"formation_energy_eV_per_atom": -0.239, "energy_above_hull_meV_per_atom": 80, "cohesive_energy_eV_per_atom": 3.57, "band_gap_eV": 0.0, "states_at_fermi_level_per_eV_per_atom": 0.28, "unenhanced_sommerfeld_coefficient_mJ_per_K2_per_mol_of_atoms": 0.66, "density_g_per_cm3": 9.06, "volume_Å3_per_atom": 24.12, "magnetic_order": "none", "formation_energy_with_spin_orbit_eV_per_atom": -0.23, "band_gap_with_spin_orbit_eV": 0.0, "states_at_fermi_level_with_spin_orbit_per_eV_per_atom": 0.3, "dimensions_of_bonding": 3, "is_polar": false, "nearest_neighbours_Å": {"Au–Sn": 2.68, "Au–Se": 2.69}, "neighbours": {"Au": "2 Sn at 2.68 and 2.69 Å, 2 Se at 2.69 and 2.72 Å and 2 Au at 2.98 Å", "Sn": "2 Au at 2.68 and 2.69 Å and 3 Se (1 at 2.74 and 2 at 2.98 Å) [SnSe₃, flat, with angles of 87 and 175°]", "Se": "2 Au at 2.69 and 2.72 Å and 3 Sn (1 at 2.74 and 2 at 2.98 Å) [SeAu₂Sn₃ trigonal bipyramid]"}, "shortest_distances_of_other_pairs_Å": {"Sn–Sn": 3.8}, "lowest_mixture_of_other_formulas": [{"formula": "SnSe", "space_group": "Pnma", "share_of_atoms": 0.667, "formation_energy_eV_per_atom": -0.478, "structure_is_from": "the Materials Project"}, {"formula": "Au", "share_of_atoms": 0.333}], "energy_above_that_mixture_meV_per_atom": 80}, "notes_on_the_results": {"notes": ["Through its 3 Se, Sn shares edges with 2 Sn, and corners with 2 Sn (Sn–Se–Sn 175°). That count leaves out Au.", "No lower state came from starting with parallel spins.", "Its electrons could fill whole bands, but these overlap the next by at least 1.41 eV."], "on_the_method": {"known_error": "On compounds with a large volume per atom in our tests, it missed measured formation enthalpies by 0.06 eV per atom and volumes by 1.7% on average. Its competing phases and elements may have used any of our builds. Put on one zero, their energies agreed within 0.13 meV per atom in nine of ten, but about one magnetic run in fifty ended in another state."}}, "run_times": {"relaxation_and_ground_state": ["The learned potential PET-MAD, first guess at the structure, which DFT may not use (12 atoms): 12 s on 4 vCPUs (AMD EPYC).", "r²SCAN+rVV10 single point, 2 runs (12 atoms): 27 s (120 k-points, light settings) and 38 s (36 k-points, spin-polarised) on 4 vCPUs (Intel Xeon).", "r²SCAN+rVV10 single point, 3 runs (12 atoms): from 7 s (300 k-points) to 10 s (120 k-points, spin-polarised, light settings) on 16 vCPUs, summing to 26 s.", "r²SCAN+rVV10 relaxation (12 atoms, 128 k-points, 8 steps): 18 s on 16 vCPUs (AMD EPYC).", "r²SCAN+rVV10 single point with band energies (12 atoms, 160 k-points, bands at 165 k-points): 12 s on 16 vCPUs (AMD EPYC).", "r²SCAN+rVV10 single point with density of states (12 atoms, 90 k-points, 720-point k-mesh for the density of states): 13 s on 16 vCPUs (Intel Xeon).", "r²SCAN+rVV10+SOC single point with density of states (12 atoms, 90 k-points, 720-point k-mesh for the density of states): 33 s on 16 vCPUs (AMD EPYC).", "Together these used 32 vCPU-minutes."]}}